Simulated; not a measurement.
{"formula": "SrZnO2", "space_group": "I-42d", "property": "relaxed structure and formation energy", "method": {"name": "r²SCAN", "program": "dft", "known_error": "On oxides and halides in our tests, it missed measured formation enthalpies by 0.07 eV per atom and volumes by 1% on average. Its competing phases and elements may have used any of our builds. Put on one zero, their energies agreed within 0.13 meV per atom in nine of ten, but about one magnetic run in fifty ended in another state."}, "notes": ["A learned potential took the relaxation's first steps, and DFT finished it. No distortion of lower symmetry was looked for, except any that an order of spins or orbitals brings, so the crystal may be unstable against one.", "The hull is built from a list of measured and predicted phases of these elements, in the same method. Most of those were relaxed by a learned potential and then loosely by DFT, which in a few left the potential's cell as it was.", "The formation energy is relative to fcc Sr (ferromagnetic in r²SCAN, unlike the real metal; the moments lower that metal by about 8 meV per Sr atom), hcp Zn and O₂ molecules.", "The gap in r²SCAN is typically 20 to 30% too narrow, by our tests."], "caution": "Some of these results are doubtful; see the notes after them.", "structure": {"cell": {"a": 5.712, "c": 6.971}, "sites": [["Sr", "4a", 0, 0, 0], ["Zn", "4b", 0, 0, 0.5], ["O", "8d", 0.3141, 0.25, 0.125]], "relaxed_in": "r²SCAN", "before_relaxation": {"source": "a calculated one from the Alexandria database", "space_group": "I-42d", "cell": {"a": 5.746, "c": 7.263}, "sites": [["Sr", "4a", 0, 0, 0], ["Zn", "4b", 0, 0, 0.5], ["O", "8d", 0.3108, 0.25, 0.125]]}}, "values": {"formation_energy_eV_per_atom": -2.226, "energy_above_hull_meV_per_atom": 97, "cohesive_energy_eV_per_atom": 4.46, "band_gap_eV": 2.52, "gap_is_direct": true, "least_direct_gap_eV": 2.52, "density_g_per_cm3": 5.4, "volume_Å3_per_atom": 14.21, "magnetic_order": "none", "dimensions_of_bonding": 3, "is_polar": false, "nearest_neighbours_Å": {"Zn–O": 1.98, "Sr–O": 2.45}, "neighbours": {"Sr": "8 O (4 at 2.45 and 4 at 3.16 Å)", "Zn": "4 O at 1.98 Å [ZnO₄, with angles of 101 and 128°]", "O": "2 Zn at 1.98 Å (115° apart) and 4 Sr (2 at 2.45 and 2 at 3.16 Å)"}, "shortest_distances_of_other_pairs_Å": {"Sr–Sr": 3.35, "Sr–Zn": 3.35, "Zn–Zn": 3.35}, "lowest_mixture_of_other_formulas": [{"formula": "Sr2ZnO3", "space_group": "Pnma", "share_of_atoms": 0.75, "formation_energy_eV_per_atom": -2.535, "structure_is_by_analogy": true}, {"formula": "ZnO", "space_group": "P6_3mc", "share_of_atoms": 0.25, "formation_energy_eV_per_atom": -1.636, "structure_is_from": "the Materials Project"}], "energy_above_that_mixture_meV_per_atom": 84}, "measured": ["Measured on SrZnO2 (Pnma): band gap 3.95 eV (nanostructure, optical absorption edge).", "Measured on SrZnO2 (Pnma): volume 13.90 Å³/atom (diffraction)."], "notes_on_the_results": {"notes": ["In a separate calculation of its elastic constants at 0 K, a strain lowered the structure's energy, so it came out mechanically unstable. These values are for it undistorted.", "Through its 8 O, Sr shares faces with 4 Sr, edges with 6 Zn, and corners with 12 Sr and 4 Zn. Through its 4 O, Zn shares edges with 6 Sr, and corners with 4 Sr and 4 Zn (Zn–O–Zn 115°).", "The crystal lies 97 meV per atom above another structure of this formula, a measured one (COD 1540012) in space group Pnma. That structure has a formation energy of −2.323 eV per atom and 13.7 Å³ per atom, and is listed with 16 atoms in its primitive cell. On its own mesh of k-points, that structure's gap is 2.8 eV in r²SCAN.", "No moments survive from a start with parallel spins.", "The band gap is direct, at Γ."]}, "run_times": {"relaxation_and_ground_state": ["The learned potential PET-MAD, first guess at the structure, which DFT may not use (8 atoms): 13 s on 4 vCPUs (AMD EPYC).", "r²SCAN single point, 2 runs (8 atoms): 9 s (72 k-points, spin-polarised) and 9 s (7×7×7 k-mesh) on 4 vCPUs (AMD EPYC).", "r²SCAN relaxation (8 atoms, 72 k-points, 6 steps): 11 s on 4 vCPUs (AMD EPYC).", "r²SCAN single point with band energies, 2 runs (8 atoms, 72 k-points): 6 s (bands at 3 k-points) and 10 s (bands at 61 k-points) on 4 vCPUs (AMD EPYC).", "Together these used 3.9 vCPU-minutes."]}}